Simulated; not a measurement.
{"property": "binding energies and charge levels of a defect pair", "host": "α-quartz SiO₂", "formula": "SiO2", "space_group": "P3_221", "defect": "Hf on a site of Si next to S on a site of O", "symbol": "Hf_Si–S_O", "method": "The defects' values and the gaps are calculated by DFT, and not measured. The main ones are the hybrid HSE06's, with PBE0's and r²SCAN's beside them where those were obtained. The program is the DFT code, a plane-wave PAW code, at 420 eV, with one mean-value k-point in each supercell. In every functional the cell is held at r²SCAN's lattice, and the host's sites and the distances between them are r²SCAN's. At each charge r²SCAN relaxed many starts in the small cell (sites, bonds made or broken, spins and random moves), and the best of those in the main cell. HSE06 then relaxed the best few at the charges that might be stable, with further starts where a carrier might settle on one atom. PBE0, whose gap is wider, relaxed HSE06's lowest states again. Charged cells have Kumagai and Oba's correction (Phys. Rev. B 89, 195205), by our own code, with the static permittivity. Band edges are the perfect crystal's in the same functional, a hybrid's from a coarse mesh plus r²SCAN's change to a fine one, and they aren't shifted to the measured gap. As a check of the size, r²SCAN's lowest structures were relaxed again in the large cell. There is no spin–orbit coupling, dispersion term or vibrational energy. Each run's spin is collinear and fixed. Open shells with no net spin were tried only on dangling bonds in a covalent crystal, or where some moments had turned over by themselves. Holes on separate anions were mostly tried only with parallel spins, so their net spin is undecided.", "known_error": "Against 60 measured levels of pairs, most of them in Si and none a deep one in an oxide, this method's HSE06 missed by 0.09 eV on average and by at most 0.42, so close levels or spins may be in the wrong order, and 14 of the 60 came out metastable or at or beyond a band's edge. Against 18 measured binding energies HSE06 missed by 0.21 eV on average and by at most 0.74, nearly always binding too strongly. Other functionals' values weren't checked against measurements. Levels in wide-gap oxides and nitrides are probably less sure, since they move with the share of exact exchange. The large cell moved about 95% of r²SCAN's levels and bindings by 0.09 eV or less, though it tends to move a layered host's further. Searching 61 defects again, with three times the random moves, found a lower state in HSE06 for 5 of them, by 0.2 to 0.5 eV, and at 7 of 183 stable charges.", "definitions": "The two parts are nearest neighbours of their kinds of site, and an interstitial lies beside its partner or on an atom beside it. A binding energy is the separate parts' energy less the pair's, so it's positive where they attract. At a fixed charge the parts share it in the cheapest way that their counted states allow, which may leave a hole (h⁺) or an electron (e⁻) to the crystal. At a given Fermi level each has its own stable charge, and electrons come and go at that level. A neutral defect is the lowest of its neutral state and its charged ones with their carriers given to the crystal, at the band's edge or self-trapped. Each charge has the lowest sites, shape and spin that were found for it, so a level may join states on unlike sites. Levels are thermodynamic. Stable charges, structures and unlabelled values are HSE06's. A level at or just beyond an edge is of a localised state, and may lie inside the real gap, above all where HSE06's is too narrow. Another functional's values are for the same charges, from its own valence band, and may lie outside its own gap. They're left out where no such state was obtained in it, or its lowest isn't counted. A state isn't counted if a carrier has over 30% of its weight spread on the far half of the atoms, so shallow, hydrogen-like levels are missing, and such a donor or acceptor shows as charged across the gap. Nor is one in which the host breaks down at an extreme charge, by joining its anions with more holes than the parts bring or by further atoms leaving their sites, though most that have a milder charge's shape do count, as do most pairs with v_O at +2. Such states weren't searched in full. A state's energy is its cell's less the perfect cell's, with its electrons exchanged at the valence band's top and no reservoir for its atoms. Its nearest atoms are in Å from its middle. An atom's moment is the spin in its share of the cell, which can be a neighbour's dangling bond's. A small v is a vacancy.", "notes_with_values_in_HSE06_unless_they_name_another_method": ["Some of these results are doubtful; see the notes after them."], "band_gap_eV": {"HSE06": 7.78, "PBE0": 8.55, "r2SCAN": 6.6}, "binding_energies": {"at_fixed_charge": [{"reaction": "Hf_Si(0) + S_O(+2) + h⁺ → Hf_Si–S_O(+3)", "doubt": "Undecided, since in HSE06 it would move by -0.8 eV with the rearranged states that aren't counted.", "binding_eV": {"HSE06": 2.54}}, {"reaction": "Hf_Si(0) + S_O(+2) → Hf_Si–S_O(+2)", "binding_eV": {"HSE06": 1.72, "PBE0": 1.73, "r2SCAN": 1.83, "r2SCAN_in_the_large_cell": 2.1}}, {"reaction": "Hf_Si(0) + S_O(+1) → Hf_Si–S_O(+1)", "binding_eV": {"HSE06": 0.7, "PBE0": 0.7, "r2SCAN": 0.67, "r2SCAN_in_the_large_cell": 0.65}}, {"reaction": "Hf_Si(0) + S_O(0) → Hf_Si–S_O(0)", "binding_eV": {"HSE06": 0.12, "PBE0": 0.12, "r2SCAN": 0.14, "r2SCAN_in_the_large_cell": 0.13}}, {"reaction": "Hf_Si(-1) + S_O(0) + e⁻ → Hf_Si–S_O(-2)", "binding_eV": {"HSE06": 1.53}}], "by_fermi_level_in_HSE06": [{"fermi_level": "the valence band's top", "reaction": "Hf_Si(0) + S_O(+2) → Hf_Si–S_O(+3) + e⁻", "doubt": "Undecided, since in HSE06 it would move by -0.8 eV with the rearranged states that aren't counted.", "binding_eV": {"HSE06": 2.54}}, {"fermi_level": "mid-gap", "reaction": "Hf_Si(0) + S_O(0) → Hf_Si–S_O(0)", "binding_eV": {"HSE06": 0.12}}, {"fermi_level": "the conduction band's bottom", "reaction": "Hf_Si(0) + S_O(0) + 2 e⁻ → Hf_Si–S_O(-2)", "binding_eV": {"HSE06": 1.54}}], "between_neutral_defects_in_HSE06": {"binding_eV": {"HSE06": 0.12}, "with_their_carriers_in_the_crystal": []}}, "stable_charges_in_HSE06": [3, 2, 1, 0, -2], "charge_transition_levels": [{"transition": "(+3/+2)", "above_valence_band_eV": {"HSE06": 0.82, "PBE0": 1.22, "r2SCAN": -0.12, "r2SCAN_in_the_large_cell": -0.14}, "below_conduction_band_in_HSE06_eV": 6.96}, {"transition": "(+2/+1)", "above_valence_band_eV": {"HSE06": 1.07, "PBE0": 1.47, "r2SCAN": 0.21, "r2SCAN_in_the_large_cell": 0.27}, "below_conduction_band_in_HSE06_eV": 6.71}, {"transition": "(+1/0)", "above_valence_band_eV": {"HSE06": 2.13, "PBE0": 2.53, "r2SCAN": 1.31, "r2SCAN_in_the_large_cell": 1.29}, "below_conduction_band_in_HSE06_eV": 5.66}, {"transition": "(0/-2)", "above_valence_band_eV": {"HSE06": 7.07, "PBE0": 7.47, "r2SCAN": 6.24, "r2SCAN_in_the_large_cell": 6.24}, "below_conduction_band_in_HSE06_eV": 0.71}], "levels_of_metastable_charges_between": [{"transition": "(0/-1)", "above_valence_band_eV": {"HSE06": 7.24, "r2SCAN": 6.34}, "below_conduction_band_in_HSE06_eV": 0.54}, {"transition": "(-1/-2)", "above_valence_band_eV": {"HSE06": 6.9, "r2SCAN": 6.13}, "below_conduction_band_in_HSE06_eV": 0.88}], "parts_alone": {"Hf_Si": {"stable_charges_in_HSE06": [0], "charge_transition_levels": [], "levels_at_or_just_beyond_an_edge_in_HSE06": [{"transition": "(0/-1)", "above_valence_band_eV": {"HSE06": 7.77, "PBE0": 8.18, "r2SCAN": 6.81, "r2SCAN_in_the_large_cell": 6.85}, "below_conduction_band_in_HSE06_eV": 0.01, "below_conduction_band_in_PBE0_eV": 0.37}]}, "S_O": {"stable_charges_in_HSE06": [2, 1, 0], "charge_transition_levels": [{"transition": "(+2/+1)", "above_valence_band_eV": {"HSE06": 0.05, "PBE0": 0.44, "r2SCAN": -0.95, "r2SCAN_in_the_large_cell": -1.18}, "below_conduction_band_in_HSE06_eV": 7.74}, {"transition": "(+1/0)", "above_valence_band_eV": {"HSE06": 1.55, "PBE0": 1.94, "r2SCAN": 0.78, "r2SCAN_in_the_large_cell": 0.77}, "below_conduction_band_in_HSE06_eV": 6.23}], "levels_at_or_just_beyond_an_edge_in_HSE06": [{"transition": "(0/-1)", "above_valence_band_eV": {"HSE06": 8.1, "PBE0": 8.5, "r2SCAN": 7.15, "r2SCAN_in_the_large_cell": 7.15}, "below_conduction_band_in_HSE06_eV": -0.31, "below_conduction_band_in_PBE0_eV": 0.05}]}}, "states": [{"method": "HSE06", "charge": 5, "stable_for_fermi_levels_eV": null, "net_spin_μB": 1, "structure": "One Hf lies between the sites, with 6 O at 1.89 to 2.53 Å. One S lies between the sites, with 2 O at 1.49 to 1.65 Å. A 2-fold site of O is empty, 3.52 Å from the Hf and 1.67 Å from the S. A 4-fold site of Si is empty, 2.13 Å from the Hf and 2.29 Å from the S. The two empty sites are 1.62 Å apart. Those two atoms are 4.40 Å apart. Its largest moments, in μB, are 0.65 on S and 0.20 on O.", "energy_eV": {"HSE06": -15422.432}, "of_which_Kumagai_Oba_correction_eV": 9.53}, {"method": "HSE06", "charge": 4, "stable_for_fermi_levels_eV": null, "net_spin_μB": 0, "structure": "One Hf lies between the sites, with 6 O at 1.90 to 2.52 Å. One S lies between the sites, with 2 O at 1.55 to 1.74 Å. A 2-fold site of O is empty, 3.53 Å from the Hf and 1.46 Å from the S. A 4-fold site of Si is empty, 2.14 Å from the Hf and 2.09 Å from the S. The two empty sites are 1.62 Å apart. Those two atoms are 4.21 Å apart.", "energy_eV": {"HSE06": -15423.434}, "of_which_Kumagai_Oba_correction_eV": 6.449}, {"method": "HSE06", "charge": 3, "stable_for_fermi_levels_eV": [0.0, 0.82], "net_spin_μB": 1, "structure": "One Hf lies between the sites, with 6 O at 1.89 to 2.57 Å. One S lies between the sites, with 1 O at 1.58 Å and 1 Si at 2.34 Å. A 4-fold site of Si is empty, 2.18 Å from the Hf and 1.69 Å from the S. Those two atoms are 3.84 Å apart. Its largest moments, in μB, are 0.72 on S and 0.17 on O.", "energy_eV": {"HSE06": -15423.591}, "of_which_Kumagai_Oba_correction_eV": 3.85, "nearest_atoms": ["Hf 0.95 1.64 0.66", "S -0.91 -1.42 -0.73", "O -1.00 -1.26 0.83", "O 1.60 -0.16 0.60", "O -0.49 1.47 -0.55", "O 2.43 2.67 -0.62", "O 1.39 3.75 1.25", "O -1.95 0.55 2.60"], "next_state_found": {"method": "HSE06", "higher_by_eV": {"HSE06": 0.53}, "net_spin_μB": 1, "structure": "One Hf lies between the sites, with 7 O at 1.85 to 2.44 Å. One S lies between the sites, with 1 O at 1.62 Å and 1 Si at 2.49 Å. A 2-fold site of O is empty, 3.56 Å from the Hf and 1.25 Å from the S. A 4-fold site of Si is empty, 1.99 Å from the Hf and 1.65 Å from the S. The two empty sites are 1.61 Å apart. Those two atoms are 3.55 Å apart. Its largest moments, in μB, are 0.75 on S and 0.12 on O."}}, {"method": "HSE06", "charge": 2, "stable_for_fermi_levels_eV": [0.82, 1.07], "net_spin_μB": 0, "structure": "One Hf lies between the sites, with 6 O at 1.90 to 2.71 Å. One S lies between the sites, with 1 O at 1.78 Å and 1 Si at 2.23 Å. A 2-fold site of O is empty, 3.18 Å from the Hf and 1.26 Å from the S. A 4-fold site of Si is empty, 1.61 Å from the Hf and 2.09 Å from the S. The two empty sites are 1.62 Å apart. Those two atoms are 3.66 Å apart.", "energy_eV": {"HSE06": -15422.769}, "of_which_Kumagai_Oba_correction_eV": 1.864, "nearest_atoms": ["Hf -1.70 0.33 -1.16", "S 1.54 0.14 0.53", "Si 1.37 -1.86 1.50", "O -1.45 1.23 0.49", "O 3.25 0.62 0.75", "O -1.25 -1.50 -0.76", "O 0.00 0.80 -1.95", "O 0.15 -2.02 2.54", "O -2.42 1.84 -2.66"], "next_state_found": {"method": "HSE06", "higher_by_eV": {"HSE06": 0.08}, "net_spin_μB": 2, "structure": "One Hf lies between the sites, with 6 O at 1.90 to 2.89 Å and 1 S at 3.33 Å. One S lies 0.70 Å from a 2-fold site of O, with 1 Si at 2.21 Å, 2 O at 2.81 to 2.82 Å and 1 Hf at 3.33 Å. A 4-fold site of Si is empty, 1.60 Å from the Hf and 1.75 Å from the S. Those two atoms are 3.33 Å apart. Its largest moments, in μB, are 1.66 on S."}}, {"method": "HSE06", "charge": 1, "stable_for_fermi_levels_eV": [1.07, 2.13], "net_spin_μB": 1, "structure": "One Hf lies between the sites, with 5 O at 1.90 to 2.55 Å and 1 S at 2.74 Å. One S lies 0.46 Å from a 2-fold site of O, with 1 Si at 2.13 Å and 1 Hf at 2.74 Å. A 4-fold site of Si is empty, 1.27 Å from the Hf and 1.49 Å from the S. Those two atoms are 2.74 Å apart. Its largest moments, in μB, are 0.87 on S.", "energy_eV": {"HSE06": -15421.698}, "of_which_Kumagai_Oba_correction_eV": 0.621, "nearest_atoms": ["Hf -1.02 0.33 -0.80", "S 1.03 -0.26 0.92", "O 0.65 0.70 -1.70", "O -1.37 1.38 0.75", "O -1.38 -1.54 -0.86", "Si 1.49 -2.20 1.68"], "next_state_found": {"method": "HSE06", "higher_by_eV": {"HSE06": 0.09}, "net_spin_μB": 1, "structure": "One S lies 0.48 Å from a 2-fold site of O, with 1 Si at 2.13 Å and 1 Hf at 2.72 Å. One Hf lies between the sites, with 5 O at 1.90 to 2.64 Å and 1 S at 2.72 Å. A 4-fold site of Si is empty, 1.47 Å from the S and 1.28 Å from the Hf. Those two atoms are 2.72 Å apart. Its largest moments, in μB, are 0.86 on S."}}, {"method": "HSE06", "charge": 0, "stable_for_fermi_levels_eV": [2.13, 7.07], "net_spin_μB": 0, "structure": "One Hf lies 0.41 Å from a 4-fold site of Si, with 3 O at 1.91 Å and 1 S at 2.37 Å. One S lies 0.62 Å from a 2-fold site of O, with 1 Si at 2.05 Å and 1 Hf at 2.37 Å. Those two atoms are 2.37 Å apart.", "energy_eV": {"HSE06": -15419.573}, "of_which_Kumagai_Oba_correction_eV": 0, "nearest_atoms": ["Hf -0.85 0.17 -0.81", "S 0.85 -0.17 0.81", "O -1.80 1.55 0.11", "O 0.30 0.78 -2.21", "O -1.85 -1.38 -1.33", "Si 1.06 -2.16 1.26"], "next_state_found": {"method": "HSE06", "higher_by_eV": {"HSE06": 0.04}, "net_spin_μB": 0, "structure": "One Hf lies 0.36 Å from a 4-fold site of Si, with 3 O at 1.91 Å and 1 S at 2.36 Å. One S lies 0.66 Å from a 2-fold site of O, with 1 Si at 2.06 Å and 1 Hf at 2.36 Å. Those two atoms are 2.36 Å apart."}}, {"method": "HSE06", "charge": -1, "stable_for_fermi_levels_eV": null, "net_spin_μB": 1, "structure": "One Hf lies on a 4-fold site of Si, with 3 O at 1.94 to 1.97 Å and 1 S at 2.42 Å. One S lies between the sites, with 1 Si at 2.06 Å and 1 Hf at 2.42 Å. A 2-fold site of O is empty, 1.61 Å from the Hf and 1.05 Å from the S. Those two atoms are 2.42 Å apart. Its largest moments, in μB, are 0.41 on Hf, 0.20 on Si and 0.12 on S.", "energy_eV": {"HSE06": -15412.332}, "of_which_Kumagai_Oba_correction_eV": 0.084}, {"method": "HSE06", "charge": -2, "stable_for_fermi_levels_eV": [7.07, 7.78], "net_spin_μB": 0, "structure": "One S lies between the sites, with 2 Si at 2.22 to 2.48 Å, 1 Hf at 2.40 Å and 3 O at 2.69 to 2.81 Å. One Hf lies 0.30 Å from a 4-fold site of Si, with 3 O at 1.96 to 1.98 Å and 1 S at 2.40 Å. A 2-fold site of O is empty, 1.47 Å from the S and 1.32 Å from the Hf. Those two atoms are 2.40 Å apart.", "energy_eV": {"HSE06": -15405.429}, "of_which_Kumagai_Oba_correction_eV": 0.813, "nearest_atoms": ["S 0.08 -0.72 1.03", "Hf 0.37 0.57 -0.98", "Si -2.00 0.48 0.39", "O 0.50 -0.53 -2.60", "O 2.27 0.87 -0.49", "O -0.03 2.35 -1.76", "Si 1.61 -1.64 2.35", "O 0.95 -0.72 3.57"], "next_state_found": {"method": "HSE06", "higher_by_eV": {"HSE06": 0.1}, "net_spin_μB": 0, "structure": "One S lies between the sites, with 3 Si at 2.20 to 2.85 Å, 1 Hf at 2.42 Å and 2 O at 2.61 to 2.67 Å. One Hf lies 0.38 Å from a 4-fold site of Si, with 3 O at 1.94 to 1.99 Å and 1 S at 2.42 Å. A 2-fold site of O is empty, 1.83 Å from the S and 1.27 Å from the Hf. Those two atoms are 2.42 Å apart."}}, {"method": "HSE06", "charge": -3, "stable_for_fermi_levels_eV": null, "net_spin_μB": 1, "structure": "One S lies between the sites, with 2 Si at 2.21 to 2.25 Å, 1 Hf at 2.54 Å and 4 O at 2.55 to 2.85 Å. One Hf lies 0.34 Å from a 4-fold site of Si, with 3 O at 1.99 to 2.00 Å, 1 S at 2.54 Å and 1 Si at 2.63 Å. A 2-fold site of O is empty, 1.91 Å from the S and 1.28 Å from the Hf. Those two atoms are 2.54 Å apart. Its largest moments, in μB, are 0.40 on Hf and 0.17 on Si.", "energy_eV": {"HSE06": -15396.55}, "of_which_Kumagai_Oba_correction_eV": 2.224}], "search": {"charges_tried": [-4, -3, -2, -1, 0, 1, 2, 3, 4, 5, 6], "r2SCAN_relaxations_in_the_small_cell": 594, "r2SCAN_relaxations_in_the_main_cell": 97, "HSE06_relaxations": 44}, "host_crystal": {"lattice": "relaxed in r²SCAN", "primitive_cell_Å": ["4.9208 0.0000 0.0000", "-2.4604 4.2615 0.0000", "0.0000 0.0000 5.4165"], "atoms_Å": ["Si 2.3079 0.0000 3.6110", "Si -1.1539 1.9987 1.8055", "Si 1.3064 2.2628 0.0000", "O -1.0889 3.1153 2.9720", "O 0.3069 1.7608 1.1665", "O 0.7820 3.6469 4.7775", "O 3.2424 0.6146 2.4444", "O 1.3715 1.1462 4.2499", "O 2.7673 2.5007 0.6389"], "static_permittivity_in_r2SCAN_xx_yy_zz": [4.4, 4.4, 4.6], "supercells": {"small": {"atoms": 72, "nearest_image_Å": 10.1}, "main": {"atoms": 144, "nearest_image_Å": 13, "matrix": [[-2, 1, 0], [-2, -3, 0], [2, 1, 2]], "k_point": [0.23, -0.23, -0.25]}, "large": {"atoms": 288, "nearest_image_Å": 16.9}}}, "notes_on_the_results": {"notes_with_values_in_HSE06_unless_they_name_another_method": ["Hf_Si–S_O(+3) has a charge correction of 3.9 eV, so its energy is less sure.", "Hf_Si–S_O(+3) fits a point charge poorly, so its correction may be off by 0.2 eV, by a rough estimate.", "Hf_Si–S_O(+2) has another spin within 0.1 eV, so its spin is undecided.", "Hf_Si–S_O(-2) has more electrons than such parts usually hold, near the conduction band, so some may be the host's own.", "Hf_Si–S_O(-2) has a state in which atoms of the host have left their sites to take the further electrons, which isn't counted. It would lie under the more positive charges for a Fermi level above 6.94 eV. The state that is given lies 0.27 eV above it.", "Hf_Si–S_O(+2) has a state in which atoms of the host have joined or left their sites, which isn't counted, whether the host or a guest holds the further holes. It would lie under the less positive charges for a Fermi level below 1.50 eV. The state that is given lies 0.43 eV above it.", "Hf_Si(-2) has a state in which atoms of the host have left their sites to take the further electrons, which isn't counted. It would lie under the more positive charges for a Fermi level above 7.18 eV.", "S_O(+2) moves, in r²SCAN, by +0.23 eV in the large cell, so its energy isn't converged with the size.", "As the cell gives it, S_O would also take the charge -2 within 0.3 eV of the conduction band. That isn't counted, as those electrons may be the host's own, and so may those of any level as near to that band.", "S_O(-2) has a state in which atoms of the host have left their sites to take the further electrons, which isn't counted. It would lie under the more positive charges for a Fermi level above 7.66 eV.", "S_O(+2) has a state in which atoms of the host have joined or left their sites, which isn't counted, whether the host or a guest holds the further holes. It would lie under the less positive charges for a Fermi level below 0.45 eV. The state that is given lies 0.40 eV above it.", "S_O(+3) has a state in which atoms of the host have joined or left their sites, which isn't counted, whether the host or a guest holds the further holes. It would lie under the less positive charges for a Fermi level below 0.45 eV.", "S_O(+4) has a state in which atoms of the host have joined or left their sites, which isn't counted, whether the host or a guest holds the further holes. It would lie under the less positive charges for a Fermi level below 0.17 eV."]}, "run_times": ["search of many r²SCAN relaxations, four at a time, in the small cell, 13 runs (72 atoms): 551 to 1,856 s each on 16 vCPUs (AMD EPYC, Intel Xeon).", "r²SCAN relaxation, in the main cell, 101 runs: 29 to 346 s each on 8 vCPUs (AMD EPYC, Intel Xeon).", "HSE06 band edges, in the primitive cell (9 atoms): 14 s on 32 vCPUs (AMD EPYC).", "r²SCAN band edges, in the primitive cell, 2 runs (9 atoms): 5 to 16 s each on 32 vCPUs (AMD EPYC).", "HSE06 relaxation, in the main cell, 45 runs: 5 to 22 s each on one H100.", "HSE06 relaxation, in the main cell, which ended unfinished: 25 s on one H100.", "r²SCAN relaxation, in the large cell: 27 s on 32 vCPUs (AMD EPYC).", "r²SCAN relaxation, in the large cell, 6 runs: 6 to 10 s each on one H100.", "PBE0 relaxation, in the main cell, 7 runs: 5 to 8 s each on one H100.", "PBE0 band edges, in the primitive cell (9 atoms): 12 s on 32 vCPUs (AMD EPYC)."]}